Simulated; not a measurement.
{"series": "Ions by the loss of Cl from ZrCpClₙ, in the gas", "what_changes": "the number of Cl ligands, n", "about": "These values are gathered from the members' own records, and the series may have further members that aren't given here. A pair of members is compared in the methods that have both. The methods disagree on it if two put it in opposite orders, each by more than any stated margin, and it's otherwise too close to tell if one is within that margin. Signs are counted likewise. A percentage is null where the mean size is within the margin. Agreement between methods doesn't show that they're right.", "quantities": [{"quantity": "the threshold at 0 K of dissociative attachment, with the electron on what is lost, in eV", "methods_and_checks": ["A threshold is the least energy that an electron has to bring for the parts at rest, with no barrier or resonance calculated, and a negative one means that the step gives out energy. Single points in PySCF, in a triple-zeta basis with diffuse functions (quadruple zeta for CCSD(T)), on ωB97X-D3(BJ) structures, with a shared spin–orbit shift and, unless the value is vertical, zero-point energy. A member may never have been made. Each ion has the lowest form that any start reached. Other isomers weren't searched for, and may lie lower. Thresholds of attachment aren't checked against measurements."], "members": [{"member": "e⁻ + ZrCpCl → ZrCp + Cl⁻", "note": "The doublet of ZrCp lies too close to its quartet to be sure of its spin.", "ωB97M-V": 2.05, "PBE0-D3(BJ)": 1.95, "r²SCAN-D4": 1.97, "B2GP-PLYP-D3(BJ)": 2.24, "CCSD(T)": 2.14}, {"member": "e⁻ + ZrCpCl2 → ZrCpCl + Cl⁻", "ωB97M-V": 1.59, "PBE0-D3(BJ)": 1.54, "r²SCAN-D4": 1.54, "B2GP-PLYP-D3(BJ)": 1.66, "CCSD(T)": 1.62}, {"member": "e⁻ + ZrCpCl3 → ZrCpCl2 + Cl⁻", "ωB97M-V": 1.11, "PBE0-D3(BJ)": 1.16, "r²SCAN-D4": 1.18, "B2GP-PLYP-D3(BJ)": 1.28}], "agreement": {"margin": 0.05, "all methods": {"on_each_member's_sign": {"agree": 3, "disagree": 0}, "on_each_pair's_order": {"agree": 3, "disagree": 0}}, "PBE0-D3(BJ) against ωB97M-V": {"on_each_member's_sign": {"agree": 3, "disagree": 0}, "on_each_pair's_order": {"agree": 3, "disagree": 0}, "mean_difference": -0.0333, "mean_absolute_difference_as_percent_of_the_mean_size": 4.2, "mean_absolute_difference_in_changes_between_members_as_percent_of_their_mean_size": 16.0}, "r²SCAN-D4 against ωB97M-V": {"on_each_member's_sign": {"agree": 3, "disagree": 0}, "on_each_pair's_order": {"agree": 3, "disagree": 0}, "mean_difference": -0.02, "mean_absolute_difference_as_percent_of_the_mean_size": 4.2, "mean_absolute_difference_in_changes_between_members_as_percent_of_their_mean_size": 16.0}, "B2GP-PLYP-D3(BJ) against ωB97M-V": {"on_each_member's_sign": {"agree": 3, "disagree": 0}, "on_each_pair's_order": {"agree": 3, "disagree": 0}, "mean_difference": 0.143, "mean_absolute_difference_as_percent_of_the_mean_size": 9.1, "mean_absolute_difference_in_changes_between_members_as_percent_of_their_mean_size": 12.8}, "CCSD(T) against ωB97M-V": {"on_each_member's_sign": {"agree": 2, "disagree": 0}, "on_each_pair's_order": {"agree": 1, "disagree": 0}, "mean_difference": 0.06, "mean_absolute_difference_as_percent_of_the_mean_size": 3.3, "mean_absolute_difference_in_changes_between_members_as_percent_of_their_mean_size": 13.0}}}, {"quantity": "the threshold at 0 K of dissociative ionisation, in eV", "methods_and_checks": ["A threshold is the least energy that an electron has to bring for the parts at rest, with no barrier or resonance calculated, and a negative one means that the step gives out energy. Single points in PySCF, in a triple-zeta basis with diffuse functions (quadruple zeta for CCSD(T)), on ωB97X-D3(BJ) structures, with a shared spin–orbit shift and, unless the value is vertical, zero-point energy. A member may never have been made. Each ion has the lowest form that any start reached. Other isomers weren't searched for, and may lie lower. The check that follows covers only the members that are marked as within it. On 16 measured thresholds of dissociative ionisation (of halomethanes, three hydrides and three carbonyls), ωB97M-V is off by a mean of 0.25 eV (2.1%), which passes the limit of 3% that was set beforehand, as do its trends."], "members": [{"member": "e⁻ + ZrCpCl → ZrCp⁺ + Cl + 2 e⁻", "ωB97M-V": 10.98, "PBE0-D3(BJ)": 10.95, "r²SCAN-D4": 11.04, "B2GP-PLYP-D3(BJ)": 11.07, "CCSD(T)": 11.1}, {"member": "e⁻ + ZrCpCl2 → ZrCpCl⁺ + Cl + 2 e⁻", "ωB97M-V": 11.38, "PBE0-D3(BJ)": 11.37, "r²SCAN-D4": 11.53, "B2GP-PLYP-D3(BJ)": 11.48, "CCSD(T)": 11.54}, {"member": "e⁻ + ZrCpCl3 → ZrCpCl2⁺ + Cl + 2 e⁻", "ωB97M-V": 11.61, "PBE0-D3(BJ)": 11.55, "r²SCAN-D4": 11.64, "B2GP-PLYP-D3(BJ)": 11.65}], "agreement": {"margin": 0.05, "all methods": {"on_each_member's_sign": {"agree": 3, "disagree": 0}, "on_each_pair's_order": {"agree": 3, "disagree": 0}}, "PBE0-D3(BJ) against ωB97M-V": {"on_each_member's_sign": {"agree": 3, "disagree": 0}, "on_each_pair's_order": {"agree": 3, "disagree": 0}, "mean_difference": -0.0333, "mean_absolute_difference_as_percent_of_the_mean_size": 0.3, "mean_absolute_difference_in_changes_between_members_as_percent_of_their_mean_size": 7.9}, "r²SCAN-D4 against ωB97M-V": {"on_each_member's_sign": {"agree": 3, "disagree": 0}, "on_each_pair's_order": {"agree": 3, "disagree": 0}, "mean_difference": 0.08, "mean_absolute_difference_as_percent_of_the_mean_size": 0.7, "mean_absolute_difference_in_changes_between_members_as_percent_of_their_mean_size": 19.0}, "B2GP-PLYP-D3(BJ) against ωB97M-V": {"on_each_member's_sign": {"agree": 3, "disagree": 0}, "on_each_pair's_order": {"agree": 3, "disagree": 0}, "mean_difference": 0.0767, "mean_absolute_difference_as_percent_of_the_mean_size": 0.7, "mean_absolute_difference_in_changes_between_members_as_percent_of_their_mean_size": 9.5}, "CCSD(T) against ωB97M-V": {"on_each_member's_sign": {"agree": 2, "disagree": 0}, "on_each_pair's_order": {"agree": 1, "disagree": 0}, "mean_difference": 0.14, "mean_absolute_difference_as_percent_of_the_mean_size": 1.3, "mean_absolute_difference_in_changes_between_members_as_percent_of_their_mean_size": 10.0}}}, {"quantity": "the threshold at 0 K of dissociative attachment, with the electron on what remains, in eV", "methods_and_checks": ["A threshold is the least energy that an electron has to bring for the parts at rest, with no barrier or resonance calculated, and a negative one means that the step gives out energy. Single points in PySCF, in a triple-zeta basis with diffuse functions (quadruple zeta for CCSD(T)), on ωB97X-D3(BJ) structures, with a shared spin–orbit shift and, unless the value is vertical, zero-point energy. A member may never have been made. Each ion has the lowest form that any start reached. Other isomers weren't searched for, and may lie lower. Thresholds of attachment aren't checked against measurements."], "members": [{"member": "e⁻ + ZrCpCl → ZrCp⁻ + Cl", "note": "In ωB97M-V, ZrCp⁻ is a mixture of spins (⟨S²⟩ is 2.20, against 2.00 for a pure triplet), and no energy is corrected for that.", "ωB97M-V": 4.99, "PBE0-D3(BJ)": 4.86, "r²SCAN-D4": 4.9, "B2GP-PLYP-D3(BJ)": 5.07, "CCSD(T)": 4.78}, {"member": "e⁻ + ZrCpCl2 → ZrCpCl⁻ + Cl", "note": "The methods disagree on the spin of ZrCpCl⁻: the doublet is lower in ωB97M-V, by up to 0.03 eV. The relaxed ZrCpCl⁻ is taken as the quartet in every method.", "ωB97M-V": 4.49, "PBE0-D3(BJ)": 4.21, "r²SCAN-D4": 4.21, "B2GP-PLYP-D3(BJ)": 4.45, "CCSD(T)": 4.36}, {"member": "e⁻ + ZrCpCl3 → ZrCpCl2⁻ + Cl", "note": "The singlet of ZrCpCl2⁻ lies too close to its triplet to be sure of its spin.", "ωB97M-V": 3.78, "PBE0-D3(BJ)": 3.71, "r²SCAN-D4": 3.77, "B2GP-PLYP-D3(BJ)": 3.94}], "agreement": {"margin": 0.05, "all methods": {"on_each_member's_sign": {"agree": 3, "disagree": 0}, "on_each_pair's_order": {"agree": 3, "disagree": 0}}, "PBE0-D3(BJ) against ωB97M-V": {"on_each_member's_sign": {"agree": 3, "disagree": 0}, "on_each_pair's_order": {"agree": 3, "disagree": 0}, "mean_difference": -0.16, "mean_absolute_difference_as_percent_of_the_mean_size": 3.6, "mean_absolute_difference_in_changes_between_members_as_percent_of_their_mean_size": 17.4}, "r²SCAN-D4 against ωB97M-V": {"on_each_member's_sign": {"agree": 3, "disagree": 0}, "on_each_pair's_order": {"agree": 3, "disagree": 0}, "mean_difference": -0.127, "mean_absolute_difference_as_percent_of_the_mean_size": 2.9, "mean_absolute_difference_in_changes_between_members_as_percent_of_their_mean_size": 22.3}, "B2GP-PLYP-D3(BJ) against ωB97M-V": {"on_each_member's_sign": {"agree": 3, "disagree": 0}, "on_each_pair's_order": {"agree": 3, "disagree": 0}, "mean_difference": 0.0667, "mean_absolute_difference_as_percent_of_the_mean_size": 2.1, "mean_absolute_difference_in_changes_between_members_as_percent_of_their_mean_size": 16.5}, "CCSD(T) against ωB97M-V": {"on_each_member's_sign": {"agree": 2, "disagree": 0}, "on_each_pair's_order": {"agree": 1, "disagree": 0}, "mean_difference": -0.17, "mean_absolute_difference_as_percent_of_the_mean_size": 3.6, "mean_absolute_difference_in_changes_between_members_as_percent_of_their_mean_size": 16.0}}}]}